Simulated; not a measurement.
{"formula": "SrNi6Ga12", "space_group": "R-3m", "property": "electric field gradients and quadrupole couplings", "method": {"name": "r²SCAN", "program": "our DFT code", "known_error": "In our tests on 74 crystals, 83 quadrupole couplings of various elements lay typically 10% from the measured ones, and within 25% four times in five, though small ones can be far off."}, "notes": ["The gradients are for atoms at rest. Vzz is the tensor's principal value of largest size. A coupling is the size of eQVzz/h, for the isotope's tabulated quadrupole moment Q (Stone, IAEA, INDC(NDS)-0833, 2021). A site's number counts its element's sites in the structure's order.", "The gradient at Ni is less sure than the known error says. In our repeats of gradients over 0.3 × 10²¹ V/m² that passed our other checks, our DFT code's and VASP's sizes differed by over a quarter at 17 of 48 sites of Ni and 12 of 44 of Ir, against 4% of all others."], "caution": "Some of these results are doubtful; see the notes after them.", "values": {"sites": {"Sr": {"Vzz_1e21_V_per_m2": -1.22, "asymmetry": 0.0, "isotope": "87Sr", "quadrupole_coupling_size_MHz": 9.0, "highest_NQR_line_MHz": 1.5}, "Ni": {"Vzz_1e21_V_per_m2": -0.92, "asymmetry": 0.5, "isotope": "61Ni", "quadrupole_coupling_size_MHz": 3.6, "highest_NQR_line_MHz": 1.87}, "Ga1": {"Vzz_1e21_V_per_m2": -4.79, "asymmetry": 0.62, "Vzz_axis": "at right angles to c (towards a neighbouring Ga)", "isotope": "69Ga", "quadrupole_coupling_size_MHz": 19.8, "highest_NQR_line_MHz": 10.5}, "Ga2": {"Vzz_1e21_V_per_m2": 6.04, "asymmetry": 0.46, "Vzz_axis": "at right angles to c", "isotope": "69Ga", "quadrupole_coupling_size_MHz": 25.0, "highest_NQR_line_MHz": 12.9}}}, "structure": {"cell": {"a": 10.874, "c": 8.48}, "sites": [["Sr", "3a", 0, 0, 0], ["Ni", "18h", 0.1404, 0.8596, 0.5792], ["Ga", "18g", 0.3836, 0, 0.5], ["Ga", "18h", 0.0868, 0.9132, 0.3266]], "relaxed_in": "r²SCAN", "starting_structure": "a calculated one from the Alexandria database"}, "ground_state": {"method": "r²SCAN", "program": "our DFT code", "energy_above_hull_meV_per_atom": 108, "magnetic_order": "none"}, "notes_on_the_results": {"notes": ["By Löwdin's projections, Ga1's p orbital along the axis of Vzz holds 0.80 electrons, and the two across it 0.72 each on average; Ga2's p orbital along the axis of Vzz holds 0.64 electrons, and the two across it 0.77 each on average. These counts move charge from anions to cations, so they compare only between sites with like neighbours, and to about 0.03 electron. In our tests an imbalance of under 0.2 electron followed the gradient poorly.", "At Sr and Ni, a coarser mesh of k-points may change the gradient by up to a quarter, or by 0.04 × 10²¹ V/m² where it is small."]}, "run_times": {"this_property": ["Our DFT code, r²SCAN single point with electric field gradients, 2 runs (19 atoms): 21 s (7×7×7 k-mesh) and 31 s (800 k-points) on 16 vCPUs (Intel Xeon).", "Our DFT code, r²SCAN single point (19 atoms, 7×7×7 k-mesh): 13 s on 16 vCPUs (AMD EPYC).", "Together these used 17 vCPU-minutes."]}}